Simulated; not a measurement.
{"formula": "LaVNiP2", "space_group": "I-4m2", "property": "orbital make-up of the electronic states", "method": {"name": "r²SCAN, with Löwdin's projections of the states", "program": "our DFT code", "known_error": "In our tests on 61 crystals, our DFT code and VASP agreed within 0.05 eV on a centre and 1 point on a share nine times in ten, but another choice of orbitals often changes a share by 10 to 60% of itself, and typically moves a centre by 0.1 eV, or by 0.3 for an early metal's d and 0.7 for a metal's p."}, "notes": ["Our DFT code projects the states on free atoms' orbitals, made orthogonal by Löwdin's method, and our own script averages over energy, so counts and shares are approximate.", "A shell's centre is the mean energy of the middle 80% of its filled states, over all its element's atoms, and its marks are the means around their 10% and 90% points. Its count includes its share of the bonds, so a formally empty shell has one too.", "Energies are from the Fermi level, and states are counted down to −12 eV, or −17 for La 5d, V 3d and P 3p. A shell may have gaps between its marks, so its centre is a mean and needn't be a level. Weight in a distant band can pull a mark far out, and the centre too.", "Densities of states are of both spins, and are converged to about 5%, except beside narrow peaks and in dips. Those at the Fermi level are averaged over about 0.1 eV, so beside a steep edge they take in its tail.", "The rest of the states lies in shells that aren't named, such as most elements' outer s, or in no orbital, as between the atoms. Most metals' empty p shells aren't projected on, so their neighbours' counts and shares take in part of that weight.", "The d shell of La is wide enough to take in part of the neighbours' states, so its weight in the filled states and at the Fermi level can be too high.", "The f shell of La is empty in the free atom, so its count is mixed in from other states, and its weight in the filled states and at the Fermi level depends much on the projection.", "The remaining notes are on the crystal's structure and ground state.", "r²SCAN can give a metal moments that are too large, or that the real one lacks, and can choose the wrong order."], "values": {"filled_shells": {"La 5d": {"electrons_per_atom": 2.1, "centre_eV": null, "lower_mark_eV": null, "upper_mark_eV": -0.4}, "La 4f": {"electrons_per_atom": 0.2, "centre_eV": -1.92, "lower_mark_eV": -5.4, "upper_mark_eV": -0.3}, "V 3d": {"electrons_per_atom": 4.0, "centre_eV": -2.15, "lower_mark_eV": -5.5, "upper_mark_eV": -0.4}, "Ni 3d": {"electrons_per_atom": 8.9, "centre_eV": -2.27, "lower_mark_eV": -4.2, "upper_mark_eV": -0.9}, "P 3p": {"electrons_per_atom": 3.8, "centre_eV": -4.01, "lower_mark_eV": -5.6, "upper_mark_eV": -1.7}}, "states_at_the_fermi_level_per_eV_per_atom": 0.31, "mean_states_per_eV_per_atom_in_ranges_from_the_fermi_level": {"−1.5 to 0 eV": 0.74, "−0.3 to 0 eV": 0.46, "0 to 0.3 eV": 0.23, "0 to 1.5 eV": 0.72}, "shares_at_the_fermi_level_percent": {"V 3d": 32, "La 5d": 26, "Ni 3d": 17, "P 3p": 12, "La 4f": 4, "the rest": 8}, "states_at_the_fermi_level_per_eV_per_atom_of_its_element": {"La 5d": 0.41, "La 4f": 0.069, "V 3d": 0.5, "Ni 3d": 0.27, "P 3p": 0.093}}, "structure": {"cell": {"a": 3.852, "c": 11.727}, "sites": [["La", "2a", 0, 0, 0], ["V", "2c", 0, 0.5, 0.25], ["Ni", "2d", 0, 0.5, 0.75], ["P", "4e", 0, 0, 0.3592]], "relaxed_in": "r²SCAN", "starting_structure": "a calculated one from the Alexandria database"}, "ground_state": {"method": "r²SCAN", "program": "our DFT code", "energy_above_hull_meV_per_atom": 103, "magnetic_order": "ferromagnetic"}, "notes_on_the_results": {"notes": ["Part of La 5d lies far down, among the s bands, which pull its lower mark down to −9.0 eV, and can pull its centre too, which comes out at −3.09 eV, so neither is given as a value.", "Within 1.5 eV of the Fermi level the density of states, per eV and atom and averaged over about 0.1 eV, is highest (1.20) at +1.00 eV. Within 1.5 eV of the Fermi level it is lowest (0.21) at +0.20 eV."]}, "run_times": {"this_property": ["Our DFT code, r²SCAN single point with density of states (5 atoms, 10×10×10 k-mesh, 18×18×18 k-mesh for the density of states, spin-polarised): 82 s on 16 vCPUs (Intel Xeon)."]}}